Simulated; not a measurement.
{"formula": "MnTaV2O8", "space_group": "Cmmm", "property": "band gap", "method": {"name": "HSE06, without phonons or spin–orbit coupling, but for the values that name the coupling", "program": "dft", "known_error": "In our tests on 44 magnetic insulators of 3d metals, HSE06 missed the measured gap, mostly an edge of absorption, by 0.7 eV on average, and was usually too wide."}, "notes": ["The least direct gap is taken within one spin.", "HSE06's band edges were sought on its k-mesh, at points where the ground state's bands lie at or near their edges, and where its own levels pointed to a narrower gap. So a place that symmetry doesn't fix is usually taken from those bands, and is only rough.", "HSE06 can hold up moments and open a false gap in a compound that is really a metal, as many with one d electron or a mixed valence are.", "That is with the moments along c, and is only an estimate, since a magnet's band edges may be other states in the two methods.", "Coordinates of k are in the reciprocal axes of the conventional cell.", "The remaining notes are on the crystal's structure and ground state.", "r²SCAN+U can choose the wrong magnetic order, or give one to a crystal that really has none."], "caution": "The crystal's structure or ground state is in some doubt; see the notes after the results.", "structure": {"cell": {"a": 6.422, "b": 6.388, "c": 6.09}, "sites": [["Mn", "2a", 0, 0, 0], ["Ta", "2d", 0, 0, 0.5], ["V", "4l", 0, 0.5, 0.2437], ["O", "4i", 0, 0.3053, 0], ["O", "4j", 0, 0.306, 0.5], ["O", "8o", 0.2075, 0, 0.2588]], "relaxed_in": "r²SCAN+U (U = 1.7 eV on Mn and 1 eV on V)", "starting_structure": "a calculated one from the Alexandria database"}, "values": {"band_gap_eV": 1.98, "gap_type": "indirect", "valence_top_at": "zone-boundary point k = (0, 0, 0.5)", "conduction_bottom_at": "Γ", "least_direct_gap_eV": 2.2, "least_direct_gap_at": "near k = (0.43, 0, 0)", "band_gap_with_spin_orbit_eV": 1.98, "sizes_of_the_largest_moments_within_atomic_spheres_μB": {"Mn": 3.39, "V": 0.85}}, "ground_state": {"method": "r²SCAN+U", "program": "dft", "energy_above_hull_meV_per_atom": 47, "band_gap_eV": 0.41, "band_gap_with_spin_orbit_eV": 0.42, "magnetic_order": "ferromagnetic"}, "notes_on_the_results": {"notes": ["Both edges belong to the majority spin.", "Spin–orbit coupling doesn't change the gap in r²SCAN+U on this structure, and so is taken not to change HSE06's.", "The remaining notes are on the crystal's structure and ground state.", "The gap depends on the magnetic order: on the k-points of the final runs in r²SCAN+U, an order with opposed spins at +5.5 meV per Mn or V atom has a gap about 0.5 eV wider than the given order's."]}, "run_times": {"this_property": ["HSE06 single point with band energies (12 atoms, 64 k-points, bands at 2 k-points, spin-polarised): 21 s on 16 vCPUs (AMD EPYC)."]}}